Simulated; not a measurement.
{"formula": "In5Sn4Bi2", "space_group": "C2/m", "property": "orbital make-up of the electronic states", "method": {"name": "r²SCAN, with Löwdin's projections of the states", "program": "our DFT code", "known_error": "In our tests on 61 crystals, our DFT code and VASP agreed within 0.05 eV on a centre and 1 point on a share nine times in ten, but another choice of orbitals often changes a share by 10 to 60% of itself, and typically moves a centre by 0.1 eV, or by 0.3 for an early metal's d and 0.7 for a metal's p."}, "notes": ["Our DFT code projects the states on free atoms' orbitals, made orthogonal by Löwdin's method, and our own script averages over energy, so counts and shares are approximate.", "A shell's centre is the mean energy of the middle 80% of its filled states, over all its element's atoms, and its marks are the means around their 10% and 90% points. Its count includes its share of the bonds, so a formally empty shell has one too.", "Energies are from the Fermi level, and states are counted down to −17 eV. A shell may have gaps between its marks, so its centre is a mean and needn't be a level. Weight in a distant band can pull a mark far out, and the centre too.", "Densities of states are of both spins, and are converged to about 5%, except beside narrow peaks and in dips. Those at the Fermi level are averaged over about 0.1 eV, so beside a steep edge they take in its tail.", "The rest of the states lies in shells that aren't named, such as most elements' outer s, or in no orbital, as between the atoms.", "These states are calculated without spin–orbit coupling, which would split Bi 6p, In 5p and Sn 5p.", "The remaining notes are on the crystal's structure and ground state.", "r²SCAN puts grey tin, the reference for Sn, about 0.1 eV per atom too far below white tin, the metal (against the real difference in Mehl et al., arXiv:2010.07168). So a metal's formation energy can be about 0.1 eV too high for each Sn atom, as our fit to measured intermetallics also finds, with a wide scatter. That changes its energy above the hull only where elemental Sn is a competing phase."], "values": {"filled_shells": {"In 5s": {"electrons_per_atom": 1.3, "centre_eV": -4.67, "lower_mark_eV": -8.2, "upper_mark_eV": -1.2}, "In 5p": {"electrons_per_atom": 1.7, "centre_eV": -3.62, "lower_mark_eV": null, "upper_mark_eV": -0.5}, "Sn 5s": {"electrons_per_atom": 1.6, "centre_eV": -6.59, "lower_mark_eV": -9.8, "upper_mark_eV": -2.0}, "Sn 5p": {"electrons_per_atom": 2.3, "centre_eV": -3.09, "lower_mark_eV": null, "upper_mark_eV": -0.5}, "Bi 6s": {"electrons_per_atom": 1.8, "centre_eV": -10.79, "lower_mark_eV": -12.2, "upper_mark_eV": -5.7}, "Bi 6p": {"electrons_per_atom": 3.1, "centre_eV": -2.56, "lower_mark_eV": -6.5, "upper_mark_eV": -0.5}}, "states_at_the_fermi_level_per_eV_per_atom": 0.45, "mean_states_per_eV_per_atom_in_ranges_from_the_fermi_level": {"−1.5 to 0 eV": 0.51, "−0.3 to 0 eV": 0.5, "0 to 0.3 eV": 0.48, "0 to 1.5 eV": 0.48}, "shares_at_the_fermi_level_percent": {"Sn 5p": 31, "In 5p": 28, "Bi 6p": 19, "In 5s": 11, "Sn 5s": 7, "Bi 6s": 1, "the rest": 2}, "states_at_the_fermi_level_per_eV_per_atom_of_its_element": {"In 5s": 0.11, "In 5p": 0.28, "Sn 5s": 0.085, "Sn 5p": 0.38, "Bi 6s": 0.035, "Bi 6p": 0.47}}, "structure": {"cell": {"a": 24.264, "b": 3.247, "c": 9.279, "beta": 121.33}, "sites": [["In", "2a", 0, 0, 0], ["In", "4i", 0.2616, 0, 0.1658], ["In", "4i", 0.3651, 0, 0.8787], ["Sn", "4i", 0.1896, 0, 0.4821], ["Sn", "4i", 0.4497, 0, 0.6458], ["Bi", "4i", 0.4077, 0, 0.2662]], "relaxed_in": "r²SCAN", "starting_structure": "a calculated one from the Alexandria database"}, "ground_state": {"method": "r²SCAN", "program": "our DFT code", "energy_above_hull_meV_per_atom": 122, "magnetic_order": "none"}, "notes_on_the_results": {"notes": ["Part of In 5p lies far down, among the s bands, which pull its lower mark down to −8.9 eV, so that isn't given as a value.", "Part of Sn 5p lies far down, among the s bands, which pull its lower mark down to −8.2 eV, so that isn't given as a value.", "Within 1.5 eV of the Fermi level the density of states, per eV and atom and averaged over about 0.1 eV, is highest (0.55) at −0.70 eV. Within 1.5 eV of the Fermi level it is lowest (0.43) at +0.65 eV."]}, "run_times": {"this_property": ["Our DFT code, r²SCAN single point with density of states (11 atoms, 484 k-points, 3,200-point k-mesh for the density of states): 2.8 min on 16 vCPUs (Intel Xeon)."]}}